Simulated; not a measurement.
{"material": "amorphous As₁₆Ge₁₅Te₆₉", "nominal_atomic_percent": {"As": 16.0, "Ge": 15.0, "Te": 69.0}, "how_its_cells_were_made": "A learned potential (a NEP) cooled 6 melts of about 100 atoms (starting temperature 1200 K) at 0.7 K/ps, under 0.3 GPa, and another, PET-MAD, annealed them. VASP, in r²SCAN+rVV10 without spin, then relaxed each glass's atoms and volume at 0 K. The melts were cooled under a load, which was chosen to bring six trial glasses near their measured densities. So fast a quench leaves more disorder than a real glass has, and the composition may really crystallise or unmix.", "cell": "Number 3 of 6. One cell's values scatter about the glass's.", "atoms_in_the_cell": {"As": 16, "Ge": 15, "Te": 69}, "structure": {"method": "A learned potential's quench, last relaxed in r²SCAN+rVV10 by our DFT code.", "cubic_cell_side_angstrom": 15.102, "positions_angstrom": {"As": [[0.7, 10.67, 13.5], [3.25, 12.88, 4.5], [1.01, 13.51, 5.43], [5.71, 6.58, 8.44], [7.16, 6.52, 10.43], [12.79, 1.67, 12.99], [5.19, 7.23, 4.93], [10.68, 5.22, 6.06], [11.63, 1.59, 0.11], [5.2, 3.67, 2.15], [11.0, 5.49, 3.63], [9.44, 8.39, 5.89], [9.14, 3.93, 11.96], [14.33, 5.07, 11.94], [2.61, 13.87, 14.02], [2.94, 9.05, 8.37]], "Ge": [[9.7, 0.69, 10.32], [10.37, 1.44, 3.94], [11.92, 10.98, 11.79], [3.19, 3.0, 0.94], [5.26, 5.82, 0.78], [0.42, 6.85, 9.09], [0.44, 12.8, 14.73], [12.47, 7.95, 13.77], [3.83, 7.3, 9.86], [2.14, 6.15, 3.23], [6.39, 8.93, 8.05], [1.17, 0.54, 8.1], [10.02, 10.71, 5.08], [0.93, 10.24, 2.54], [6.95, 3.06, 8.39]], "Te": [[6.25, 1.08, 15.08], [4.88, 10.57, 9.46], [4.69, 13.34, 6.61], [13.32, 5.6, 9.54], [12.1, 4.3, 13.19], [0.73, 9.42, 9.73], [9.08, 7.33, 3.36], [0.66, 7.11, 6.53], [0.26, 2.21, 13.33], [3.81, 4.27, 4.26], [6.31, 9.58, 5.5], [7.18, 0.39, 9.11], [4.39, 3.01, 7.59], [2.71, 11.86, 12.26], [8.98, 12.59, 6.63], [3.01, 1.69, 9.63], [8.85, 9.17, 8.87], [12.03, 14.76, 7.61], [12.8, 0.42, 3.81], [3.49, 6.32, 13.93], [13.77, 1.88, 1.71], [8.31, 8.41, 14.37], [9.76, 1.89, 6.41], [2.33, 9.74, 0.31], [12.34, 8.92, 10.26], [2.2, 0.71, 1.79], [4.2, 2.31, 13.71], [12.21, 10.47, 14.35], [10.34, 3.35, 9.71], [7.64, 11.28, 11.45], [13.76, 12.7, 11.1], [10.86, 14.19, 0.59], [4.69, 8.22, 12.17], [9.68, 3.51, 2.53], [5.27, 14.81, 11.12], [2.17, 5.38, 10.31], [12.6, 3.49, 6.33], [14.71, 12.45, 2.1], [13.4, 13.85, 13.6], [6.24, 10.01, 15.01], [10.78, 7.37, 11.91], [1.37, 4.83, 0.99], [1.31, 0.06, 11.96], [12.18, 11.91, 8.02], [10.01, 12.61, 10.99], [3.81, 12.18, 1.06], [13.9, 1.02, 9.14], [4.81, 14.88, 2.14], [11.94, 6.46, 0.72], [6.76, 11.47, 2.32], [9.55, 11.06, 2.52], [2.46, 10.33, 4.65], [12.15, 8.81, 2.28], [14.9, 7.39, 13.05], [9.35, 6.33, 8.94], [7.78, 5.75, 0.11], [7.0, 13.72, 5.03], [11.92, 7.55, 6.28], [6.55, 4.0, 11.0], [6.69, 13.39, 13.05], [7.11, 5.56, 4.39], [8.86, 14.99, 2.41], [1.47, 13.04, 7.99], [0.11, 4.55, 5.7], [12.62, 11.03, 5.41], [14.73, 8.03, 3.1], [9.02, 1.48, 12.88], [4.35, 7.75, 2.44], [1.42, 1.05, 5.58]]}}, "density": {"method": "The volume that VASP's r²SCAN+rVV10 gave after the learned potential's quench.", "known_error": "It was about 4% under the measured density in 32 chalcogenide glasses and films.", "g_per_cm3": 5.35}, "thermal_conductivity": {"method": "Calculated by the harmonic theory of Allen and Feldman, in r²SCAN+rVV10 without spin, by our plane-wave PAW DFT code. That relaxed the cell's atoms again at its volume, to 0.003 eV/Å, and found its force constants by perturbation theory, at 300 eV and Γ. They were interpolated to 4×4×4 wavevectors, with the long-ranged forces of the Born charges. A mode's diffusivity sums its couplings to the others by the heat flux, and we gave that sum's delta function a Gaussian's standard deviation of 0.28 meV, which is four spacings of the lower half of the modes. The modes have Bose–Einstein statistics, and the structure is frozen at every temperature. Anharmonicity, the long free paths of sound waves, any electrons' heat and a film's interfaces are left out.", "known_error": "It usually reads low, and it failed its check on changes. For about 35 chalcogenide glasses and films at room temperature, it gave a median of about 0.75 of the measured value, and 0.6 to 1.15 for eight in ten. Most bulk selenides read about 0.7, as did Ge₂Sb₂Te₅, the best-measured film, while one laboratory's films and two Te-rich glasses mostly read high. It followed the changes among bulk Ge–Ga–Se glasses, but among like tellurides it did worse than assuming none. Other temperatures are unchecked, and many such glasses soften or crystallise below 600 K.", "at_300_k_w_per_m_k": 0.117, "along_x_y_and_z_at_300_k_w_per_m_k": [0.115, 0.119, 0.116], "by_temperature_w_per_m_k": {"100 K": 0.11, "150 K": 0.114, "200 K": 0.116, "250 K": 0.116, "300 K": 0.117, "400 K": 0.117, "500 K": 0.117, "600 K": 0.117}}, "dielectric_response": {"method": "Perturbation theory in r²SCAN+rVV10 by our DFT code, on one shifted k-point, with the ions' part from the harmonic modes at Γ. One soft mode can dominate that part in a cell.", "known_error": "These weren't checked against measurements, and defect levels in a quenched cell's gap can inflate them. In 99 chalcogenide cells the electronic constant was a median 6% above that of a method in VASP, and the static one 9%. In this cell, the program warned that the k-points may be too few for this response.", "electronic_dielectric_constant": 16.0, "static_dielectric_constant": 25.1, "mean_born_charges_e": {"As": 1.09, "Ge": 2.01, "Te": -0.69}}, "run_times": ["r²SCAN+rVV10 relaxation, perturbation theory with a field and Allen–Feldman sums in our DFT code (100 atoms): 3,246 s on 16 vCPUs (AMD EPYC)."]}